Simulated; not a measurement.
{"step": "SiH3N(CH3)2* → N(CH3)2* + SiH3*", "covered_by": "O*, 15 in the cell, or 12.1 a nm²", "face": "tetragonal MoSi₂(112)", "about": "Part of a network of reactions for the thermal atomic layer deposition of MoSi2 on itself. The slab was cut from the crystal at rev-vdW-DF2's lattice (a = 3.215, c = 7.867 Å), and is 8.3 Å thick, with its lowest 57% of atoms held and Si outermost. In rev-vdW-DF2 it had the lowest surface energy of 19 endings of 9 low-index faces that aren't polar, each in its smallest cell, at chemical potentials midway between those of the film's equilibria with its two neighbouring solids. In rev-vdW-DF2's tests of this slab with Cl, CO and an adatom, a finer k-mesh than the energies' moved an energy of adsorption by up to 0.02 eV (1.8%), a wider cell (where the site was the same) by 0.03 eV (2.3%), and more held layers by 0.09 eV (7.4%), where the percentages are of those energies' mean size. Its outer atoms shift off their symmetric places, in patterns that lie within 0.02 eV a cell of one another. The film is taken to be this form of the crystal, though it may grow in another, or be amorphous.", "method": "Plane-wave PAW DFT in our DFT code. rev-vdW-DF2 made the structures and vibrations, from starts that learned potentials proposed, and r²SCAN+rVV10, optB88-vdW and RPBE are single points on those structures. optB88-vdW is close kin to rev-vdW-DF2, so their agreement shows little. RPBE has no dispersion, so it binds large fragments too weakly, to the slab and to each other. A star marks what is adsorbed. Energies are electronic, with no zero-point energy unless they say so. PET-MAD ran with D3 dispersion. The slab is Mo24Si60, with its lowest 48 atoms held, in a cell of 1.24 nm² by 25 Å, with a dipole correction. Its k-mesh is 2×2 shifted for structures and 3×3 for energies, which are extrapolated from a Gaussian smearing of 0.2 eV. Each energy had a search for lower electronic states. rev-vdW-DF2's also tested for a magnet, and the other methods have spin only where it found one. In a bond or a structure the slab's atoms are marked (s) and the layer's (l), and z is from the slab's highest atom under the layer alone. Atoms count as bonded within 1.22 times the sum of their covalent radii plus 0.1 Å, and hollows of different stacking aren't told apart. Wavenumbers are with the slab held still, so by the reduced mass the stretch of a bond to one of its atoms is too low, by up to about half where that atom is much the lighter. The layer is held still too, so the stretch of a heavy atom's bond to one of its light atoms can be several times too low. The layer's copies are spectators, and whatever the equation names is added to them. Every structure has that same count, which stay whole on the slab but are arranged anew, and its energy is taken against the layer alone, as its own search arranged it, which needn't be the lowest way. What is added can squeeze the spectators into the rest of a small cell, which can cost more than on a wide face at this coverage. Only a metal atom that is added, bare or in a complex, may bond to spectators, and not if one of its ligands is their like. Any other bond to one counts as another species, and so as another step. Whether such a layer would form, or last at a process's temperature, isn't tested here. Each reactant and product is at its lowest found, in a cell of its own with the whole layer. But SiH3N(CH3)2* was sought by landing the free molecule, so a lower form may lie behind a barrier. A path may pass through such a form, and the values still count from the given one.", "the_layer_alone_in_rev-vdW-DF2": {"copies_by_their_bonds": {"O to 2 Si": 9, "O to 1 Mo and 2 Si": 6}, "it_rebuilds_the_face": "It moves atoms of the slab by up to about 1.5 Å."}, "search": "The learned potential PET-MAD began 18 scans and 40 guesses with the bonds half made, tried tops in 96 further arrangements of the spectators, and refined the lowest. DFT tried 1 of its lowest paths, and a lower one may exist. Moves between sites, of the spectators too, are taken to be faster than the step.", "known_errors": ["Against 15 barriers of small molecules on Ru, Rh, Ir and NiAl, derived from measurements (three are those of functionals that match molecular beams, one of them RPBE), the mean absolute error was 0.41 eV (46% of the mean size) in rev-vdW-DF2, 0.50 (55%) in r²SCAN+rVV10, 0.35 (39%) in optB88-vdW and 0.16 (18%) in RPBE. On average rev-vdW-DF2 put the 7 from the gas 0.56 eV (77%) too low, the 5 splittings on the surface 0.29 eV (31%) too low and the 3 recombinations 0.28 eV (22%) too high. In rev-vdW-DF2, 29 differences between them of over 0.2 eV (0.87 on average) were 58% off, and 86% had the right sign. So rev-vdW-DF2 missed our pass mark (0.2 eV and 25%, with differences under 50% off and 85% right in sign). RPBE met it. Trends between faces are barely tested. No measured case had a halogen, a precursor or a large ligand, or was on Mo or a silicide.", "That check is of clean faces. Among spectators only two values were checked, water's binding among O on Ru and CO's barrier to burning among O on Rh (with 0.44 of a layer, against the measured 0.5), and the mean absolute error was 0.18 eV (20% of the mean size) in rev-vdW-DF2, 0.33 (37%) in r²SCAN+rVV10, 0.18 (21%) in optB88-vdW and 0.27 (30%) in RPBE. These are too few for a pass.", "A lower arrangement may exist. A fragment that is no step's reactant has seldom had such a start.", "Of 161 random states and tops on covered faces, a search twice as long from another seed found one lower by over 0.1 eV for 29 (18%), by 1.12 eV at most, and only a higher one for 25. It found one for 1 of the 2 that had none.", "In 14 random cases with no spin in the narrower cells, VASP's r²SCAN+rVV10 gave the saddles' heights over their two ends within 0.008 eV of this program's on average (1.0% of their mean size), and 0.04 eV at worst."], "outcome": "The top is a saddle that was converged on DFT's forces, with a negative curvature along its mode. DFT relaxations from its two sides gave the structures before and after it. Those could stop at 0.05 eV/Å, so either may be a shelf and no true minimum.", "top_above_the_reactants_eV": {"covered": {"rev-vdW-DF2": 1.34, "r²SCAN+rVV10": 1.45, "optB88-vdW": 1.29, "RPBE": 1.4, "range": "0.16 eV, 12% of their mean size (0.16 eV without RPBE)"}, "clean": {"rev-vdW-DF2": 0.44, "r²SCAN+rVV10": 0.5, "optB88-vdW": 0.47, "RPBE": 0.41}}, "top_above_the_free_molecule_eV": {"covered": {"rev-vdW-DF2": -0.14, "r²SCAN+rVV10": -0.11, "optB88-vdW": -0.31, "RPBE": 1.23, "range": "1.54 eV, 344% of their mean size (0.20 eV without RPBE)", "signs": "differ, but only by RPBE's"}, "clean": {"rev-vdW-DF2": -0.84, "r²SCAN+rVV10": -0.88, "optB88-vdW": -0.83, "RPBE": 0.19}}, "rise_of_the_top_from_the_clean_face_eV": {"rev-vdW-DF2": 0.7, "r²SCAN+rVV10": 0.77, "optB88-vdW": 0.52, "RPBE": 1.04, "range": "0.52 eV, 69% of their mean size (0.25 eV without RPBE)", "signs": "agree"}, "rates": {"about": "By transition-state theory, at kT/h over the highest in free energy of the top and the two sides, with no tunnelling, diffusion or count of equivalent paths. Where two fragments meet, a constant is per site, and is to be multiplied by both coverages. The adsorbate's atoms vibrate harmonically on a rigid slab, with imaginary modes and those under 50 cm⁻¹ raised to that, which understates the entropy of what is loosely bound. They leave out the layer's own vibrations and the entropy of its arrangements. The products apart have no energy here, so no rise to them is counted.", "°C": [200, 300, 400], "forward": {"rev-vdW-DF2_zero_point_change_to_the_top_eV": -0.06, "rev-vdW-DF2_prefactor_over_the_top_at_300_°C_per_s": "3.7e+12", "log10_rate_constant_per_s": {"rev-vdW-DF2": [-1.1, 1.3, 3.0], "r²SCAN+rVV10": [-2.4, 0.3, 2.1], "optB88-vdW": [-0.6, 1.7, 3.3], "RPBE": [-1.8, 0.7, 2.5], "range": [1.8, 1.4, 1.2], "range_without_RPBE": [1.8, 1.4, 1.2]}}, "from_the_gas": {"about": "Of an ideal gas that is trapped at every collision, and then either leaves or takes this step, on 15 sites a nm². It assumes a free way to where the path begins, which may be a ready hole in the layer, so the real chance may be orders of magnitude lower.", "collisions_per_site_and_s_at_10_Pa": [9300.0, 8500.0, 7800.0], "log10_chance_per_collision_if_the_way_in_is_free": {"rev-vdW-DF2": [-5.3, -5.4, -5.4], "r²SCAN+rVV10": [-5.7, -5.6, -5.6], "optB88-vdW": [-3.5, -3.9, -4.1], "RPBE": [-19.9, -17.4, -15.6], "range": [16.4, 13.5, 11.5], "range_without_RPBE": [2.2, 1.7, 1.5]}}}, "in_rev-vdW-DF2": {"apart": {"SiH3N(CH3)2*": "N to 1 Si", "SiH3*": "Si to 1 Mo and 2 Si; H to 1 Si"}, "along_the_path": {"before": {"eV_against_the_top_on_the_structures_mesh": -1.29, "parting_N5–Si10_Å": 1.85, "bonded": "N to 1 Si"}, "top": {"eV_against_the_top_on_the_structures_mesh": 0.0, "parting_N5–Si10_Å": 2.29, "bonded": "N to 1 Si; Si to 1 Si"}, "after": {"eV_against_the_top_on_the_structures_mesh": -0.34, "parting_N5–Si10_Å": 3.3, "bonded": "N to 1 Si; Si to 1 Si"}}, "at_the_top": {"bonds_to_the_slab_Å": {"N5–Si(s)": [1.84], "Si10–Si(s)": [2.57]}, "own_bonds_Å": {"C1–N5": 1.48, "N5–C6": 1.49, "N5–Si10": 2.29, "Si10–H11": 1.53, "Si10–H12": 1.48, "Si10–H13": 1.49}, "bader_charge_e": -0.32, "bader_charges_e": {"C1": 0.29, "N5": -1.38, "C6": 0.26, "Si10": 2.15}, "work_function_eV": {"the_layer_alone": 5.82, "with_it": 5.29}, "wavenumbers_cm-1": "122i 90 103 149 189 222 237 258 280 306 331 402 485 578 602 820 873 953 986 1001 1076 1103 1138 1206 1389 1411 1432 1436 1450 1465 1928 2163 2195 2935 2951 2994 3016 3047 3053", "to_the_nearest_spectators_Å": ["H8–O(l) 2.21", "H9–O(l) 2.33", "N5–O(l) 2.75"], "structure_Å": "C1 0.00 0.00 2.47; H2 -1.03 0.09 2.11; H3 0.29 -1.06 2.47; H4 0.06 0.38 3.50; N5 0.91 0.79 1.61; C6 2.31 0.59 2.07; H7 2.36 0.78 3.15; H8 2.65 -0.44 1.87; H9 2.98 1.30 1.57; Si10 0.50 2.98 2.12; H11 0.24 4.49 2.10; H12 -0.81 2.48 2.60; H13 1.58 2.85 3.14; Si(s) 0.70 0.46 -0.19; Si(s) 1.57 3.81 -0.06; O(l) 2.93 -2.28 0.67; O(l) 3.93 2.07 -0.41; O(l) -1.05 0.62 -0.32"}}, "doubts": ["The barrier to getting through the layer from the gas has no estimate here, and may be what limits this step."], "notes_on_the_results": {"doubts": ["SiH3N(CH3)2*, with the layer, moves an atom of the slab by about 1.47 Å, so it doesn't simply lie on the face as that was cut.", "SiH3*, with the layer, moves an atom of the slab by about 1.46 Å, so it doesn't simply lie on the face as that was cut.", "The top, with the layer, moves an atom of the slab by about 1.46 Å, so it doesn't simply lie on the face as that was cut."]}, "run_times": ["a search for a fragment's layers with the learned potential PET-MAD (105 atoms): 2,355 s on 16 vCPUs (AMD EPYC).", "anneals by molecular dynamics, and relaxations with a learned potential, and not DFT (99 atoms): 109 s on one shared H100.", "relaxations with a learned potential, and not DFT (99 atoms): 1 s on one shared H100.", "rev-vdW-DF2 relaxation of a slab in our DFT code, 5 runs (99 atoms): 56 to 130 s each on 16 vCPUs (AMD EPYC).", "rev-vdW-DF2 single point on a slab in our DFT code, with a search for lower electronic states, 3 runs (99 to 112 atoms): 24 to 527 s each on 16 vCPUs (AMD EPYC).", "a search for a fragment's poses with the learned potential PET-MAD (97 atoms): 1,043 s on 16 vCPUs (AMD EPYC).", "a search for a step's saddles with the learned potential PET-MAD, 2 runs (97 to 112 atoms): 2,337 to 2,340 s each on 16 vCPUs (AMD EPYC).", "a search for a fragment's poses among spectators with the learned potential PET-MAD (112 atoms): 895 s on 16 vCPUs (AMD EPYC).", "rev-vdW-DF2 search for a saddle and its ends in our DFT code, with the learned potential PET-MAD choosing the steps (112 atoms): 600 s on 16 vCPUs (AMD EPYC).", "r²SCAN+rVV10 single point on a slab in our DFT code, with a search for lower electronic states, 2 runs (99 to 112 atoms): 122 to 308 s each on 16 vCPUs (AMD EPYC, Intel Xeon).", "optB88-vdW single point on a slab in our DFT code, with a search for lower electronic states, 2 runs (99 to 112 atoms): 39 to 121 s each on 16 vCPUs (AMD EPYC, Intel Xeon).", "RPBE single point on a slab in our DFT code, with a search for lower electronic states, 2 runs (99 to 112 atoms): 28 to 116 s each on 16 vCPUs (AMD EPYC, Intel Xeon).", "rev-vdW-DF2 force constants of an adsorbate by finite differences in our DFT code, 3 runs (112 atoms): 310 to 1,209 s each on 16 vCPUs (AMD EPYC, Intel Xeon)."]}